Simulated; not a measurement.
{"material": "amorphous SiO₂/largely crystalline HfO₂ with an oxide layer of 50% Cs and 50% Tl", "family": "dipole layers between amorphous silica and largely crystalline hafnia", "design": {"dopant": "Tl", "codopant": "Cs", "share": 50}, "added_cations_1e14_per_cm2": {"Cs": 3.63, "Tl": 3.63}, "method": "Learned potentials made this structure. NEP89 quenched the two films, and PET-MAD relaxed them, and then, with every mass set to 25 u, melted the middle of the stack at 5000 K, held it at 3200 K for 4.5 ps, cooled it to 1400 K in 9 ps and then to 100 K, and relaxed it. r²SCAN at 500 eV (PAW, Γ point, dipole correction) then relaxed it for up to 12 steps, towards 0.12 eV/Å. Atoms tagged 0 stayed where the potentials put them, and those tagged 2 moved as one body. The undoped stacks' and crystalline oxides' values were calculated beforehand in the DFT code, with the same PAW files. A threshold shift is the vacuum step of a blank, which is the same stack with a layer of HfO₂, less this stack's.", "check_against_measurements": "This method missed its check: for six elements, differences between mean shifts were 0.32 V off, where 0.25 was allowed and predicting no change gives 0.44. That supports a large change's direction, and not its size. The other quantities are unchecked. No measured shift was compared for Cs. No measured shift was compared for Tl.", "limits": "There is no silicon channel, gate metal or fixed charge, and the layer was put at the interface by hand. The potentials have no explicit long-range electrostatics. PET-MAD's energies favour large dipoles more than r²SCAN's do, so it probably exaggerates differences between layers. The slab's free faces can set its gap. The melt's height is fixed by an assumed volume for each oxide, which the added thickness mostly repeats.", "note": "This is one small glass. Its step scatters from glass to glass by 0.6 to 1.2 V, depending on the layer, so only the mean of many is a prediction. A state's shares are as the DFT code divides it among the atoms, and another division would give other shares.", "zero_of_the_shifts": "The blank only adds HfO₂ to HfO₂, which should shift nothing, yet its vacuum step lies 0.26 ± 0.05 V from that of the stack with no layer, for an unknown cause. So the zero of these shifts is unsure by about that much, and those from the blank were mostly more negative than the measured ones.", "threshold_shift_of_all_cells_V": {"mean": -1.722, "standard_error": 0.103, "cells": 122, "mean_from_the_stack_with_no_layer": -1.457}, "r2SCAN": {"vacuum_step_hafnia_less_silica_eV": 0.515, "slab_gap_eV": 2.728, "highest_filled_state_shares": {"Si": 0.01, "O": 0.68, "Hf": 0.03, "Cs": 0.0, "Tl": 0.27}, "lowest_empty_state_shares": {"Si": 0.0, "O": 0.33, "Hf": 0.1, "Cs": 0.11, "Tl": 0.45}, "threshold_shift_V": -1.756, "largest_force_left_eV_per_angstrom": 0.097, "dopants": {"Cs": {"effective_coordination_number": 7.02, "oxygen_bond_angstrom": 3.208, "share_of_its_oxygens_on_Si": 0.85, "share_of_its_oxygens_on_Hf": 0.15}, "Tl": {"effective_coordination_number": 2.78, "oxygen_bond_angstrom": 2.528, "share_of_its_oxygens_on_Si": 0.4, "share_of_its_oxygens_on_Hf": 0.6}}, "Si_O_Si_bridges": 46, "oxygens_on_one_Si": 4, "O_O_bonds": 0}, "structure_from_the_learned_potentials": {"cell_angstrom": [10.5, 10.5, 30.0], "elements": "Si Si O O O O Si Si O Si Si Si O O Si O O O O O Si Si Si O Si Si O O Si Si O Si O O O O O Si Si O O O O O O O O O O O Si O Si O O O Si O O O Si O O O O O O O O Si Si O O O O O Hf Hf Hf O O O Hf O O O O O Hf O Hf O Hf O O O O Hf O O Hf O Hf Hf Hf O O Hf Hf O Hf O O O O O Hf O O O O O Hf Hf Hf O Hf O Hf O O O O O O Hf O O O O O Hf O Hf Cs O Tl Cs Tl O O O Cs Tl Tl Cs", "tags": "111011101000100000101010100111110001000011100110010010100101111001100101112111111212122221212121122212221112112222121112212121122211112222221121111111111111", "positions_angstrom": [[1.287, 0.624, 13.629], [8.138, 1.032, 9.257], [1.78, 5.675, 9.606], [2.651, 1.291, 7.308], [2.384, 9.894, 13.299], [8.26, 8.421, 12.898], [3.638, 8.928, 12.76], [8.625, 1.405, 6.199], [5.355, 5.569, 13.15], [2.862, 2.906, 7.239], [1.826, 6.92, 8.592], [10.411, 3.842, 6.149], [3.32, 7.259, 12.862], [6.499, 3.457, 7.472], [7.624, 4.631, 7.516], [4.256, 3.054, 6.318], [7.015, 5.874, 6.693], [8.949, 10.359, 5.776], [4.996, 9.346, 13.414], [7.37, 8.236, 5.651], [0.041, 10.389, 10.976], [3.783, 0.12, 7.346], [2.735, 4.464, 10.036], [3.461, 9.398, 6.315], [8.794, 7.949, 11.493], [7.291, 8.768, 8.857], [8.755, 1.414, 7.842], [8.068, 4.947, 13.272], [9.359, 4.938, 12.254], [7.688, 3.851, 10.273], [0.241, 4.404, 12.966], [3.853, 5.74, 12.528], [2.096, 7.242, 5.446], [6.136, 8.044, 7.967], [7.091, 1.838, 5.713], [2.806, 4.701, 13.274], [9.135, 4.276, 7.062], [0.604, 6.722, 5.933], [6.324, 7.329, 6.503], [3.176, 3.6, 8.698], [1.9, 2.182, 13.375], [0.142, 0.535, 12.445], [7.354, 2.315, 9.856], [7.843, 4.937, 9.08], [9.776, 2.42, 5.567], [7.694, 8.034, 10.253], [1.683, 8.298, 9.378], [1.421, 3.504, 6.732], [3.222, 7.095, 7.769], [9.089, 3.845, 11.088], [3.409, 7.758, 6.29], [8.639, 8.682, 7.898], [6.524, 4.383, 12.93], [4.869, 7.239, 5.782], [3.563, 9.128, 11.134], [10.0, 7.893, 5.668], [8.78, 8.806, 6.249], [1.507, 0.114, 10.273], [7.026, 10.352, 9.105], [6.506, 4.245, 11.286], [1.682, 3.642, 12.699], [6.186, 3.078, 13.715], [1.967, 3.477, 11.087], [5.224, 0.85, 7.122], [3.758, 9.966, 8.807], [9.474, 6.425, 11.627], [3.879, 5.218, 10.959], [0.204, 5.249, 5.312], [0.657, 6.54, 7.55], [2.63, 9.499, 9.886], [5.748, 2.313, 6.6], [9.35, 0.673, 10.231], [3.355, 0.724, 18.981], [8.938, 9.51, 20.675], [7.898, 2.487, 24.682], [0.908, 0.744, 19.041], [7.421, 6.043, 19.042], [4.823, 4.265, 20.53], [4.844, 7.732, 20.517], [0.907, 7.731, 19.06], [7.439, 5.793, 17.124], [2.648, 5.992, 24.676], [9.965, 7.731, 20.497], [10.339, 2.49, 24.625], [3.374, 4.251, 18.943], [7.9, 5.986, 24.677], [2.641, 9.491, 24.68], [10.293, 7.743, 22.668], [9.044, 7.739, 24.255], [0.961, 2.493, 21.0], [6.457, 9.487, 23.155], [7.382, 9.693, 17.104], [9.045, 0.736, 24.257], [0.938, 5.975, 21.017], [7.57, 4.234, 22.865], [6.149, 4.118, 19.042], [8.652, 0.854, 18.968], [3.791, 0.738, 24.255], [5.043, 0.737, 22.67], [7.572, 0.735, 22.869], [2.212, 2.493, 19.434], [5.044, 7.736, 22.668], [3.791, 7.74, 24.252], [3.794, 4.239, 24.256], [10.008, 0.739, 20.535], [3.641, 5.99, 20.813], [8.91, 2.494, 20.908], [1.208, 5.992, 23.149], [7.445, 9.483, 19.087], [8.644, 7.766, 18.922], [6.458, 5.986, 23.154], [7.571, 7.738, 22.867], [5.043, 4.238, 22.672], [10.295, 0.738, 22.669], [0.952, 9.503, 21.015], [10.34, 5.991, 24.622], [2.192, 6.001, 19.446], [6.174, 9.509, 20.932], [3.672, 2.497, 20.797], [2.321, 7.742, 22.861], [2.323, 0.742, 22.863], [3.655, 9.479, 20.823], [6.457, 2.484, 23.155], [7.459, 2.476, 19.473], [1.205, 9.492, 23.15], [6.18, 2.474, 21.058], [4.812, 0.721, 20.536], [10.335, 9.492, 24.624], [1.208, 2.49, 23.152], [2.646, 2.491, 24.681], [0.926, 4.252, 19.03], [6.118, 7.75, 18.98], [8.922, 5.952, 20.619], [0.592, 0.418, 15.011], [5.082, 9.487, 24.622], [9.045, 4.236, 24.252], [5.088, 2.487, 24.629], [5.09, 5.991, 24.628], [7.893, 9.488, 24.688], [2.322, 4.24, 22.865], [6.154, 5.983, 20.944], [10.01, 4.238, 20.505], [10.294, 4.236, 22.666], [2.209, 9.475, 19.45], [4.808, 1.499, 11.517], [8.682, 4.058, 18.906], [10.03, 9.841, 17.033], [0.491, 7.574, 14.239], [9.304, 4.655, 16.535], [6.108, 0.859, 19.009], [3.358, 7.741, 18.973], [10.12, 8.833, 11.061], [5.027, 4.303, 16.299], [6.62, 7.756, 14.592], [5.107, 10.079, 16.721], [8.007, 0.756, 14.153]]}, "structure_after_r2SCAN": {"cell_angstrom": [10.5, 10.5, 30.0], "elements": "Si Si O O O O Si Si O Si Si Si O O Si O O O O O Si Si Si O Si Si O O Si Si O Si O O O O O Si Si O O O O O O O O O O O Si O Si O O O Si O O O Si O O O O O O O O Si Si O O O O O Hf Hf Hf O O O Hf O O O O O Hf O Hf O Hf O O O O Hf O O Hf O Hf Hf Hf O O Hf Hf O Hf O O O O O Hf O O O O O Hf Hf Hf O Hf O Hf O O O O O O Hf O O O O O Hf O Hf Cs O Tl Cs Tl O O O Cs Tl Tl Cs", "tags": "111011101000100000101010100111110001000011100110010010100101111001100101112111111212122221212121122212221112112222121112212121122211112222221121111111111111", "positions_angstrom": [[1.224, 0.619, 13.642], [8.131, 1.037, 9.262], [1.767, 5.665, 9.585], [2.651, 1.291, 7.308], [2.264, 9.856, 13.272], [8.341, 8.381, 12.898], [3.58, 8.943, 12.788], [8.625, 1.405, 6.199], [5.332, 5.584, 13.123], [2.862, 2.906, 7.239], [1.826, 6.92, 8.592], [10.411, 3.842, 6.149], [3.288, 7.264, 12.856], [6.499, 3.457, 7.472], [7.624, 4.631, 7.516], [4.256, 3.054, 6.318], [7.015, 5.874, 6.693], [8.949, 10.359, 5.776], [4.881, 9.45, 13.483], [7.37, 8.236, 5.651], [0.028, 10.383, 10.981], [3.783, 0.12, 7.346], [2.725, 4.466, 10.035], [3.461, 9.398, 6.315], [8.815, 7.93, 11.479], [7.291, 8.768, 8.857], [8.755, 1.414, 7.842], [8.063, 4.965, 13.23], [9.354, 4.94, 12.222], [7.678, 3.849, 10.278], [0.234, 4.413, 12.944], [3.841, 5.759, 12.513], [2.096, 7.242, 5.446], [6.136, 8.044, 7.967], [7.091, 1.838, 5.713], [2.802, 4.689, 13.244], [9.135, 4.276, 7.062], [0.604, 6.722, 5.933], [6.324, 7.329, 6.503], [3.176, 3.6, 8.698], [1.853, 2.175, 13.353], [0.077, 0.523, 12.457], [7.336, 2.318, 9.842], [7.843, 4.937, 9.08], [9.776, 2.42, 5.567], [7.689, 8.033, 10.245], [1.697, 8.304, 9.363], [1.421, 3.504, 6.732], [3.222, 7.095, 7.769], [9.084, 3.824, 11.075], [3.409, 7.758, 6.29], [8.639, 8.682, 7.898], [6.512, 4.42, 12.928], [4.869, 7.239, 5.782], [3.553, 9.146, 11.15], [10.0, 7.893, 5.668], [8.78, 8.806, 6.249], [1.497, 0.12, 10.277], [7.026, 10.352, 9.105], [6.494, 4.249, 11.28], [1.661, 3.64, 12.682], [6.155, 3.112, 13.709], [1.953, 3.474, 11.069], [5.224, 0.85, 7.122], [3.758, 9.966, 8.807], [9.496, 6.401, 11.551], [3.861, 5.237, 10.939], [0.204, 5.249, 5.312], [0.657, 6.54, 7.55], [2.628, 9.508, 9.9], [5.748, 2.313, 6.6], [9.349, 0.683, 10.223], [2.752, 0.494, 18.671], [8.298, 9.311, 20.368], [7.258, 2.274, 24.374], [0.291, 0.509, 18.722], [6.835, 5.816, 18.79], [4.207, 4.048, 20.226], [4.225, 7.507, 20.218], [0.302, 7.532, 18.72], [6.936, 5.596, 16.833], [2.008, 5.779, 24.368], [9.363, 7.54, 20.174], [9.7, 2.277, 24.317], [2.775, 4.043, 18.637], [7.26, 5.773, 24.369], [2.002, 9.278, 24.371], [9.654, 7.53, 22.36], [8.405, 7.526, 23.946], [0.333, 2.274, 20.667], [5.818, 9.274, 22.846], [6.608, 9.478, 16.832], [8.406, 0.523, 23.949], [0.31, 5.773, 20.696], [6.931, 4.021, 22.557], [5.561, 3.929, 18.743], [8.051, 0.65, 18.631], [3.152, 0.526, 23.947], [4.404, 0.524, 22.362], [6.933, 0.522, 22.561], [1.605, 2.281, 19.111], [4.404, 7.524, 22.36], [3.152, 7.527, 23.944], [3.154, 4.026, 23.948], [9.389, 0.526, 20.237], [3.021, 5.77, 20.521], [8.284, 2.272, 20.618], [0.568, 5.779, 22.841], [6.795, 9.25, 18.818], [8.044, 7.581, 18.596], [5.818, 5.773, 22.846], [6.932, 7.526, 22.559], [4.404, 4.025, 22.364], [9.655, 0.526, 22.361], [0.316, 9.283, 20.694], [9.701, 5.778, 24.314], [1.59, 5.784, 19.153], [5.542, 9.292, 20.604], [3.037, 2.284, 20.478], [1.682, 7.53, 22.552], [1.683, 0.529, 22.555], [3.033, 9.262, 20.541], [5.817, 2.272, 22.847], [6.851, 2.27, 19.191], [0.566, 9.279, 22.841], [5.54, 2.273, 20.747], [4.183, 0.513, 20.234], [9.696, 9.279, 24.316], [0.569, 2.278, 22.843], [2.007, 2.278, 24.372], [0.32, 4.044, 18.724], [5.526, 7.491, 18.695], [8.312, 5.752, 20.3], [0.6, 0.45, 15.061], [4.443, 9.274, 24.314], [8.405, 4.023, 23.944], [4.449, 2.274, 24.32], [4.451, 5.778, 24.32], [7.253, 9.275, 24.379], [1.683, 4.028, 22.557], [5.537, 5.761, 20.64], [9.412, 4.021, 20.21], [9.655, 4.024, 22.358], [1.621, 9.252, 19.164], [4.694, 1.552, 11.608], [8.09, 3.834, 18.616], [9.495, 9.946, 16.796], [0.37, 7.593, 14.344], [8.822, 4.368, 16.321], [5.505, 0.67, 18.724], [2.761, 7.521, 18.677], [10.122, 8.828, 10.992], [4.434, 4.168, 16.029], [6.608, 7.581, 15.22], [4.68, 10.631, 16.277], [7.657, 0.492, 13.87]]}, "run_times": ["melt and quench of 2 cells with the learned potential PET-MAD, 64 runs (156 atoms): 1,880 to 4,487 s each on 4 vCPUs (AMD EPYC, Intel Xeon).", "r²SCAN relaxation, 124 runs (156 atoms): 123 to 1,184 s each on 16 vCPUs (AMD EPYC, Intel Xeon).", "HSE06 single point, 4 runs (156 atoms): 455 to 1,571 s each on 16 vCPUs (AMD EPYC, Intel Xeon)."]}